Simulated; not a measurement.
{"formula": "C19H24N4O3", "space_group": "P1", "property": "electric field gradients and quadrupole couplings", "method": {"name": "r²SCAN+rVV10", "program": "dft", "known_error": "In our tests on 74 crystals, 83 quadrupole couplings of various elements lay typically 10% from the measured ones, and within 25% four times in five, though small ones can be far off."}, "notes": ["The gradients are for atoms at rest. Vzz is the tensor's principal value of largest size. A coupling is the size of eQVzz/h, for the isotope's tabulated quadrupole moment Q (Stone, IAEA, INDC(NDS)-0833, 2021). A site's number counts its element's sites in the structure's order.", "Our tests had no ²H, and no ¹⁴N in a molecule. Where water or a CH₃, NH₃ or NH₄ group turns, a measured coupling is an average, and can be far smaller.", "The remaining notes are on the crystal's structure and ground state.", "In a crystal of molecules, the gap in r²SCAN+rVV10 was typically 35 to 45% narrower than by G₀W₀ in our tests."], "caution": "Some of these results are doubtful; see the notes after them.", "structure": {"cell": {"a": 5.035, "b": 5.53, "c": 15.705, "alpha": 89.55, "beta": 84.02, "gamma": 86.02}, "sites": [["C", "1a", 0, 0, 0], ["C", "1a", 0.0267, 0.1552, 0.626], ["C", "1a", 0.0718, 0.169, 0.9277], ["C", "1a", 0.1766, 0.7459, 0.1122], ["C", "1a", 0.3454, 0.5062, 0.1012], ["C", "1a", 0.2984, 0.1255, 0.8701], ["C", "1a", 0.3401, 0.8642, 0.4043], ["C", "1a", 0.3507, 0.2916, 0.804], ["C", "1a", 0.4811, 0.2647, 0.2229], ["C", "1a", 0.5363, 0.0102, 0.349], ["C", "1a", 0.5849, 0.2471, 0.7394], ["C", "1a", 0.6476, 0.1993, 0.4026], ["C", "1a", 0.6444, 0.4146, 0.6744], ["C", "1a", 0.753, 0.8397, 0.3032], ["C", "1a", 0.8701, 0.3699, 0.6164], ["C", "1a", 0.9068, 0.3778, 0.9178], ["C", "1a", 0.9518, 0.5477, 0.548], ["C", "1a", 0.9527, -0.0013, 0.6924], ["C", "1a", 0.9794, 0.5362, 0.8518], ["H", "1a", 0.0734, 0.8321, 0.7027], ["H", "1a", 0.0978, 0.3143, 0.1923], ["H", "1a", 0.1396, 0.6215, 0.5606], ["H", "1a", 0.2079, 0.1132, 0.5834], ["H", "1a", 0.1694, -0.0203, 0.4322], ["H", "1a", 0.3013, 0.4154, 0.0431], ["H", "1a", 0.2673, 0.7227, 0.3665], ["H", "1a", 0.2338, 0.8422, 0.1673], ["H", "1a", 0.3968, 0.9487, 0.0186], ["H", "1a", 0.4418, 0.778, 0.4558], ["H", "1a", 0.4316, 0.9644, 0.8735], ["H", "1a", 0.5582, 0.5369, 0.0949], ["H", "1a", 0.4869, 0.3277, 0.4299], ["H", "1a", 0.5178, 0.5806, 0.6719], ["H", "1a", 0.6696, 0.733, 0.2556], ["H", "1a", 0.7393, 0.1099, 0.4557], ["H", "1a", 0.7274, 0.4161, 0.961], ["H", "1a", 0.7978, 0.2974, 0.3643], ["H", "1a", 0.8025, 0.6996, 0.5454], ["H", "1a", 0.8305, 0.7132, 0.3498], ["H", "1a", 0.9173, 0.9366, 0.2726], ["H", "1a", 0.8574, 0.7026, 0.8424], ["H", "1a", 0.9866, 0.4615, 0.4851], ["H", "1a", 0.965, 0.7132, 0.1245], ["O", "1a", 0.3692, 0.131, 0.288], ["O", "1a", 0.7194, 0.2999, 0.2102], ["O", "1a", 0.7638, 0.9651, 0.0238], ["N", "1a", 0.1951, 0.4952, 0.7957], ["N", "1a", 0.209, 0.8965, 0.0367], ["N", "1a", 0.2901, 0.3543, 0.1752], ["N", "1a", 0.7367, 0.0414, 0.7481]], "relaxed_in": "r²SCAN+rVV10", "starting_structure": "a measured one from the Crystallography Open Database"}, "values": {"sites": {"C1": {"Vzz_1e21_V_per_m2": 3.34, "asymmetry": 0.36}, "C2": {"Vzz_1e21_V_per_m2": 2.44, "asymmetry": 0.34}, "C3": {"Vzz_1e21_V_per_m2": 3.03, "asymmetry": 0.42}, "C4": {"Vzz_1e21_V_per_m2": 2.87, "asymmetry": 0.43}, "C5": {"Vzz_1e21_V_per_m2": 2.89, "asymmetry": 0.44}, "C6": {"Vzz_1e21_V_per_m2": 3.05, "asymmetry": 0.11}, "C7": {"Vzz_1e21_V_per_m2": 0.44, "asymmetry": 0.25}, "C8": {"Vzz_1e21_V_per_m2": 2.69, "asymmetry": 0.42}, "C9": {"Vzz_1e21_V_per_m2": -2.33, "asymmetry": 0.82}, "C10": {"Vzz_1e21_V_per_m2": 4.74, "asymmetry": 0.06}, "C11": {"Vzz_1e21_V_per_m2": 2.74, "asymmetry": 0.42}, "C12": {"Vzz_1e21_V_per_m2": 0.58, "asymmetry": 0.82}, "C13": {"Vzz_1e21_V_per_m2": 2.7, "asymmetry": 0.03}, "C14": {"Vzz_1e21_V_per_m2": 0.86, "asymmetry": 0.8}, "C15": {"Vzz_1e21_V_per_m2": 3.58, "asymmetry": 0.3}, "C16": {"Vzz_1e21_V_per_m2": 3.01, "asymmetry": 0.13}, "C17": {"Vzz_1e21_V_per_m2": 0.56, "asymmetry": 0.3}, "C18": {"Vzz_1e21_V_per_m2": 3.25, "asymmetry": 0.58}, "C19": {"Vzz_1e21_V_per_m2": 3.25, "asymmetry": 0.61}, "H1": {"Vzz_1e21_V_per_m2": 2.66, "asymmetry": 0.08, "isotope": "2H", "quadrupole_coupling_size_MHz": 0.184, "highest_NQR_line_MHz": 0.141}, "H2": {"Vzz_1e21_V_per_m2": 3.24, "asymmetry": 0.2, "isotope": "2H", "quadrupole_coupling_size_MHz": 0.224, "highest_NQR_line_MHz": 0.179}, "H3": {"Vzz_1e21_V_per_m2": 2.81, "asymmetry": 0.02, "isotope": "2H", "quadrupole_coupling_size_MHz": 0.194, "highest_NQR_line_MHz": 0.147}, "H4": {"Vzz_1e21_V_per_m2": 2.89, "asymmetry": 0.07, "isotope": "2H", "quadrupole_coupling_size_MHz": 0.199, "highest_NQR_line_MHz": 0.153}, "H5": {"Vzz_1e21_V_per_m2": 2.83, "asymmetry": 0.03, "isotope": "2H", "quadrupole_coupling_size_MHz": 0.195, "highest_NQR_line_MHz": 0.148}, "H6": {"Vzz_1e21_V_per_m2": 2.67, "asymmetry": 0.05, "isotope": "2H", "quadrupole_coupling_size_MHz": 0.185, "highest_NQR_line_MHz": 0.141}, "H7": {"Vzz_1e21_V_per_m2": 2.8, "asymmetry": 0.03, "isotope": "2H", "quadrupole_coupling_size_MHz": 0.193, "highest_NQR_line_MHz": 0.146}, "H8": {"Vzz_1e21_V_per_m2": 2.67, "asymmetry": 0.05, "isotope": "2H", "quadrupole_coupling_size_MHz": 0.184, "highest_NQR_line_MHz": 0.141}, "H9": {"Vzz_1e21_V_per_m2": 3.11, "asymmetry": 0.19, "isotope": "2H", "quadrupole_coupling_size_MHz": 0.215, "highest_NQR_line_MHz": 0.171}, "H10": {"Vzz_1e21_V_per_m2": 2.84, "asymmetry": 0.03, "isotope": "2H", "quadrupole_coupling_size_MHz": 0.196, "highest_NQR_line_MHz": 0.148}, "H11": {"Vzz_1e21_V_per_m2": 2.87, "asymmetry": 0.05, "isotope": "2H", "quadrupole_coupling_size_MHz": 0.198, "highest_NQR_line_MHz": 0.151}, "H12": {"Vzz_1e21_V_per_m2": 2.7, "asymmetry": 0.04, "isotope": "2H", "quadrupole_coupling_size_MHz": 0.187, "highest_NQR_line_MHz": 0.142}, "H13": {"Vzz_1e21_V_per_m2": 2.81, "asymmetry": 0.03, "isotope": "2H", "quadrupole_coupling_size_MHz": 0.194, "highest_NQR_line_MHz": 0.147}, "H14": {"Vzz_1e21_V_per_m2": 2.88, "asymmetry": 0.05, "isotope": "2H", "quadrupole_coupling_size_MHz": 0.199, "highest_NQR_line_MHz": 0.152}, "H15": {"Vzz_1e21_V_per_m2": 2.79, "asymmetry": 0.03, "isotope": "2H", "quadrupole_coupling_size_MHz": 0.193, "highest_NQR_line_MHz": 0.146}, "H16": {"Vzz_1e21_V_per_m2": 2.8, "asymmetry": 0.03, "isotope": "2H", "quadrupole_coupling_size_MHz": 0.193, "highest_NQR_line_MHz": 0.146}, "H17": {"Vzz_1e21_V_per_m2": 2.91, "asymmetry": 0.05, "isotope": "2H", "quadrupole_coupling_size_MHz": 0.201, "highest_NQR_line_MHz": 0.154}, "H18": {"Vzz_1e21_V_per_m2": 2.8, "asymmetry": 0.02, "isotope": "2H", "quadrupole_coupling_size_MHz": 0.193, "highest_NQR_line_MHz": 0.146}, "H19": {"Vzz_1e21_V_per_m2": 2.83, "asymmetry": 0.03, "isotope": "2H", "quadrupole_coupling_size_MHz": 0.195, "highest_NQR_line_MHz": 0.148}, "H20": {"Vzz_1e21_V_per_m2": 2.84, "asymmetry": 0.04, "isotope": "2H", "quadrupole_coupling_size_MHz": 0.196, "highest_NQR_line_MHz": 0.149}, "H21": {"Vzz_1e21_V_per_m2": 2.85, "asymmetry": 0.03, "isotope": "2H", "quadrupole_coupling_size_MHz": 0.197, "highest_NQR_line_MHz": 0.149}, "H22": {"Vzz_1e21_V_per_m2": 2.66, "asymmetry": 0.08, "isotope": "2H", "quadrupole_coupling_size_MHz": 0.184, "highest_NQR_line_MHz": 0.142}, "H23": {"Vzz_1e21_V_per_m2": 2.8, "asymmetry": 0.03, "isotope": "2H", "quadrupole_coupling_size_MHz": 0.194, "highest_NQR_line_MHz": 0.147}, "H24": {"Vzz_1e21_V_per_m2": 2.7, "asymmetry": 0.04, "isotope": "2H", "quadrupole_coupling_size_MHz": 0.187, "highest_NQR_line_MHz": 0.142}, "O1": {"Vzz_1e21_V_per_m2": 16.6, "asymmetry": 0.54, "isotope": "17O", "quadrupole_coupling_size_MHz": 10.3, "highest_NQR_line_MHz": 2.94}, "O2": {"Vzz_1e21_V_per_m2": -12.8, "asymmetry": 0.67, "isotope": "17O", "quadrupole_coupling_size_MHz": 7.91, "highest_NQR_line_MHz": 2.21}, "O3": {"Vzz_1e21_V_per_m2": -14.3, "asymmetry": 0.41, "isotope": "17O", "quadrupole_coupling_size_MHz": 8.83, "highest_NQR_line_MHz": 2.57}, "N1": {"Vzz_1e21_V_per_m2": -10.0, "asymmetry": 0.32, "Vzz_axis": "at 58° to its shortest bond (to C)", "isotope": "14N", "quadrupole_coupling_size_MHz": 4.94, "highest_NQR_line_MHz": 4.1}, "N2": {"Vzz_1e21_V_per_m2": -6.96, "asymmetry": 0.37, "Vzz_axis": "at 87° to the line to its nearest atom, an H", "isotope": "14N", "quadrupole_coupling_size_MHz": 3.44, "highest_NQR_line_MHz": 2.9}, "N3": {"Vzz_1e21_V_per_m2": -8.89, "asymmetry": 0.29, "Vzz_axis": "at 90° to the line to its nearest atom, an H", "isotope": "14N", "quadrupole_coupling_size_MHz": 4.4, "highest_NQR_line_MHz": 3.61}, "N4": {"Vzz_1e21_V_per_m2": -9.71, "asymmetry": 0.27, "Vzz_axis": "at 58° to its shortest bond (to C)", "isotope": "14N", "quadrupole_coupling_size_MHz": 4.8, "highest_NQR_line_MHz": 3.92}}}, "ground_state": {"method": "r²SCAN+rVV10", "program": "dft", "energy_above_hull_meV_per_atom": 147, "magnetic_order": "none"}, "notes_on_the_results": {"notes": ["By Löwdin's projections, N1's p orbital along the axis of Vzz holds 1.62 electrons, and the two across it 1.14 each on average; N3's p orbital along the axis of Vzz holds 1.65 electrons, and the two across it 1.23 each on average; N4's p orbital along the axis of Vzz holds 1.61 electrons, and the two across it 1.15 each on average. These counts move charge from anions to cations, so they compare only between sites with like neighbours, and to about 0.03 electron. In our tests such counts followed large changes of a gradient, but not always those of about 10%.", "Where the asymmetry is near 1, Vzz's sign and axis say little.", "The remaining notes are on the crystal's structure and ground state.", "The crystal's relaxation moved far from the starting structure."]}, "run_times": {"this_property": ["r²SCAN+rVV10 single point with electric field gradients (50 atoms, 100 k-points): 38 s on 16 vCPUs (AMD EPYC).", "r²SCAN+rVV10 single point (50 atoms, 100 k-points): 44 s on 16 vCPUs (AMD EPYC).", "Together these used 22 vCPU-minutes."]}}